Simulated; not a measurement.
{"formula": "CuNb4C2S4", "space_group": "P3m1", "property": "relaxed structure and formation energy", "method": {"name": "r²SCAN+rVV10", "program": "dft", "known_error": "On layered crystals in our tests, it missed measured formation enthalpies by 0.08 eV per atom and volumes by 1.9% on average. Its competing phases and elements may have used any of our builds. Put on one zero, their energies agreed within 0.13 meV per atom in nine of ten, but about one magnetic run in fifty ended in another state."}, "notes": ["A learned potential took the relaxation's first steps, and DFT finished it. No distortion of lower symmetry was looked for, except any that an order of spins or orbitals brings, so the crystal may be unstable against one.", "The hull is built from a list of measured and predicted phases of these elements, in the same method. Most of those were relaxed by a learned potential and then loosely by DFT, which in a few left the potential's cell as it was.", "In our tests the cohesive energies of 22 transition metals missed by 0.4 eV per atom on average, and a compound carries its elements' errors in proportion.", "The states at the Fermi level are averaged over about 0.1 eV.", "A label such as Nb1 counts that element's sites, in the structure's order.", "Our list of phases has no other structure of this formula, so none was compared."], "values": {"formation_energy_eV_per_atom": -0.952, "energy_above_hull_meV_per_atom": 35, "cohesive_energy_eV_per_atom": 6.31, "band_gap_eV": 0.0, "states_at_fermi_level_per_eV_per_atom": 0.28, "unenhanced_sommerfeld_coefficient_mJ_per_K2_per_mol_of_atoms": 0.66, "density_g_per_cm3": 5.81, "volume_Å3_per_atom": 15.25, "magnetic_order": "none", "dimensions_of_bonding": 2, "is_polar": true, "nearest_neighbours_Å": {"Cu–S": 2.17, "Nb–C": 2.22, "Nb–S": 2.49}, "neighbours": {"Cu": "4 S (1 at 2.17 and 3 at 2.29 Å) and 1 Nb at 3.01 Å [CuS₄, with angles of 92 and 124°]", "Nb1": "3 C at 2.22 Å, 3 S at 2.59 Å, 3 Nb at 2.99 Å and 1 Cu at 3.01 Å [NbC₃S₃ octahedron, angles 80 to 97°]", "Nb2, Nb3 and Nb4": "3 C at 2.23 to 2.25 Å, 3 S at 2.49 to 2.52 Å and 3 Nb at 2.99 to 3.01 Å [NbC₃S₃ octahedron, angles 82 to 96°]", "C1 and C2": "6 Nb at 2.22 to 2.25 Å", "S1 and S4": "3 Nb at 2.49 Å", "S2": "1 Cu at 2.17 Å and 3 Nb at 2.52 Å", "S3": "3 Cu at 2.29 Å and 3 Nb at 2.59 Å"}, "shortest_distances_of_other_pairs_Å": {"Cu–Cu": 3.31}, "lowest_mixture_of_other_formulas": [{"formula": "Nb2S3", "space_group": "P6_322", "share_of_atoms": 0.606, "formation_energy_eV_per_atom": -1.361, "structure_is_from": "our own calculations"}, {"formula": "NbC", "space_group": "Fm-3m", "share_of_atoms": 0.242, "formation_energy_eV_per_atom": -0.667, "structure_is_from": "the Materials Project"}, {"formula": "Cu", "share_of_atoms": 0.091}, {"formula": "C", "share_of_atoms": 0.061}], "energy_above_that_mixture_meV_per_atom": 35}, "structure": {"cell": {"a": 3.312, "c": 17.659}, "sites": [["Cu", "1a", 0, 0, 0], ["Nb", "1a", 0, 0, 0.1705], ["Nb", "1a", 0, 0, 0.6527], ["Nb", "1b", "1/3", "2/3", 0.3008], ["Nb", "1b", "1/3", "2/3", 0.7846], ["C", "1c", "2/3", "1/3", 0.234], ["C", "1c", "2/3", "1/3", 0.7194], ["S", "1a", 0, 0, 0.3912], ["S", "1a", 0, 0, 0.8773], ["S", "1b", "1/3", "2/3", 0.0718], ["S", "1b", "1/3", "2/3", 0.562]], "relaxed_in": "r²SCAN+rVV10", "before_relaxation": {"source": "a calculated one from the Materials Project", "space_group": "P3m1", "cell": {"a": 3.335, "c": 18.332}, "sites": [["Cu", "1a", 0, 0, 0], ["Nb", "1a", 0, 0, 0.1655], ["Nb", "1a", 0, 0, 0.6623], ["Nb", "1b", "1/3", "2/3", 0.2918], ["Nb", "1b", "1/3", "2/3", 0.7904], ["C", "1c", "2/3", "1/3", 0.2269], ["C", "1c", "2/3", "1/3", 0.7271], ["S", "1a", 0, 0, 0.3795], ["S", "1a", 0, 0, 0.8808], ["S", "1b", "1/3", "2/3", 0.0698], ["S", "1b", "1/3", "2/3", 0.5737]]}}, "notes_on_the_results": {"notes": ["Through its 4 S, Cu shares a face with 1 Nb, and corners with 6 Cu (Cu–S–Cu 92°) and 9 Nb. Through its 3 C and 3 S, Nb1 shares a face with 1 Cu, edges with 9 Nb, and corners with 6 Cu and 3 Nb (Nb–C–Nb 179°). Through their 3 C and 3 S, Nb2 and Nb3 each share edges with 9 Nb, and corners with 3 Nb (Nb–C–Nb 179°). Through its 3 C and 3 S, Nb4 shares edges with 9 Nb, and corners with 3 Cu and 3 Nb (Nb–C–Nb 179°).", "The strongest bonds, judged by their lengths, form layers, and the shortest contact between those is S–S at 3.57 Å.", "The formation energy is relative to fcc Cu, bcc Nb, graphite and orthorhombic S₈.", "No lower state came from starting with parallel spins."]}, "run_times": {"relaxation_and_ground_state": ["r²SCAN+rVV10 single point, 4 runs (11 atoms): from 10 s (242 k-points, light settings) to 19 s (242 k-points, spin-polarised, light settings) on 4 vCPUs (AMD EPYC), summing to 59 s.", "r²SCAN+rVV10 relaxation, 2 runs (11 atoms): 15 s (288 k-points, 7 steps) and 15 s (576 k-points, 4 steps) on 16 vCPUs (AMD EPYC).", "r²SCAN+rVV10 single point with band energies (11 atoms, 288 k-points, bands at 172 k-points): 12 s on 16 vCPUs (AMD EPYC).", "Together these used 15 vCPU-minutes."]}}